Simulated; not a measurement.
{"conductor": "W (bcc)", "boundary": "Σ3 (111)[1-10] symmetric tilt boundary", "disorientation_deg": 60.0, "guest": "Ta", "series": ["The resistance that guests add to the Σ3 (111)[1-10] symmetric tilt boundary of W (bcc)", "The resistance that Ta adds to conductors' grain boundaries"], "method": "Landauer transmission at zero bias between two semi-infinite perfect crystals, from plane-wave PAW DFT in our DFT code, in r²SCAN, PBEsol, LAK (the meta-GGA of Lebeda, Aschebrock and Kümmel) and PBEsol+SOC (with spin–orbit coupling), all on one structure. The junction's potential comes from a slab of 53 atoms, with about 15 Å or more of each crystal, k-points that span 38 Å or more, a Gaussian smearing of 0.1 eV and no search for lower electronic states. Each crystal's potential comes from a bulk run of its own. The plane waves fade out smoothly around 330 eV in r²SCAN, 330 eV in PBEsol, 570 eV in LAK and 330 eV in PBEsol+SOC. The conductance per area, G, is averaged over the electrons' energies at 300 K, with the atoms at rest, and is summed over 1,699 inequivalent k-points in r²SCAN, which the program refined. With G₁ and G₂ the perfect crystals' ballistic conductances, the specific resistance is 1/G − (1/G₁ + 1/G₂)/2, a formula that takes the arriving electrons' directions to be randomised. 1 fΩ m² is 10⁻¹⁵ Ω m². Those sizes and methods are of the cell with 5.75 guests per nm². The clean boundary has the same cutoffs, in its own repeat.", "structure_found_by": "The clean boundary is flat, ordered and at 0 K. 3,312 trials on interatomic potentials, ranked by the learned potential PET-MAD, proposed its forms. r²SCAN relaxed the best in a periodic bicrystal, whose boundaries are about 14 Å apart, and this is the lowest that ended soundly, or the simplest that ties with it. It was then set between two perfect crystals at r²SCAN's lattice, which were held at the offset of that bicrystal's grains, and r²SCAN relaxed the 20 Å between them again, in a slab with about 7 Å or more of each. At 1.44 guests per nm², a learned potential proposed the guest's sites, r²SCAN relaxed 4 of them, and the lowest sound one was taken. Each denser cell starts from that site in a smaller repeat, with no new search, so it needn't be the lowest form at its coverage, and whether it would form wasn't calculated. Every cell was relaxed as a bicrystal with guests at one of its two boundaries, whose grains could part and slide, and then between perfect crystals as the clean one was. The guests are an ordered array, and not a random one. The dilute guest had no moment over 0.1 μB, so no cell has spin.", "tests": "On 15 ordered grain boundaries in 11 conductors, 25 Å of each crystal in the slab changed the resistance by at most 0.5%. Relaxing a region about 10 Å thicker around each of those boundaries changed its resistance by at most 2%. As a second code, SIESTA with TBtrans repeated 200 of our smaller ordered boundaries in PBEsol, on the same structures and by the same formula. Of those, 95 had a guest, and 183 were drawn at random. It gave no result on 2 more. Our DFT code's whole resistance differed from SIESTA's by a median 1.3%, and by at most 20%. In seven null tests, in which the guest was the host's own atom in a shaken supercell, the resistance came within 1.5% of the clean boundary's, and our margin for a real change is twice that. Without the refined run, what the guests add in the main method moved by a median 0.2% of the clean boundary's resistance, and by at most 3%, in 51 cells of 19 cases. A null test at copper's coherent twin was then 3.6% off, so without that run the margin is 7% at a boundary that reflects under a tenth.", "lab_check": "We found no usable measurement of what a known amount of an impurity adds to a boundary's resistance. On elemental metals' clean boundaries this method missed its lab check, as in earlier studies, since real polycrystals resisted up to several times as much.", "the_dilute_site": {"about": "In r²SCAN, PBEsol and RPBE, on r²SCAN's structures, scaled to each method's lattice, at a fixed length and at 0 K. A negative energy favours the boundary over the guest's lowest site in the bulk. In 20 tests, twice the area moved such an energy by about 0.04 eV on average (3 to 6% of the mean size), and by 0.2 eV at most. The lab check above isn't of these energies.", "sort": "in place of W", "distance_from_the_boundary's_plane_A": 0.0, "segregation_energy_eV": {"r²SCAN": -0.22, "PBEsol": -0.14, "RPBE": -0.19}}, "by_coverage": [{"guests_per_nm2": 1.44, "guests'_spacing_along_their_rows_and_between_those_A": [9.0, 7.7], "doubts": ["Some of these results are doubtful; see the notes after them."], "results": {"r²SCAN": {"specific_resistance_fOhm_m2": 1.46, "conductance_per_fOhm_m2": 0.3788, "perfect_crystal's_ballistic_conductance_per_fOhm_m2": 0.847, "percent_of_channels_reflected": 55.3, "program's_estimate_of_the_k_sum's_error_in_the_conductance_percent": 1.0}, "PBEsol": {"specific_resistance_fOhm_m2": 1.37, "conductance_per_fOhm_m2": 0.4083, "perfect_crystal's_ballistic_conductance_per_fOhm_m2": 0.929, "percent_of_channels_reflected": 56.0, "program's_estimate_of_the_k_sum's_error_in_the_conductance_percent": 0.8}, "LAK": {"specific_resistance_fOhm_m2": 1.69, "conductance_per_fOhm_m2": 0.3287, "perfect_crystal's_ballistic_conductance_per_fOhm_m2": 0.737, "percent_of_channels_reflected": 55.4, "program's_estimate_of_the_k_sum's_error_in_the_conductance_percent": 1.0}, "PBEsol+SOC": {"specific_resistance_fOhm_m2": 1.45, "conductance_per_fOhm_m2": 0.3679, "perfect_crystal's_ballistic_conductance_per_fOhm_m2": 0.791, "percent_of_channels_reflected": 53.5, "program's_estimate_of_the_k_sum's_error_in_the_conductance_percent": 0.9}}, "clean_boundary's_specific_resistance_fOhm_m2": {"r²SCAN": 1.47, "PBEsol": 1.41, "LAK": 1.67, "PBEsol+SOC": 1.44}, "added_resistance_fOhm_m2": {"r²SCAN": -0.01, "PBEsol": -0.04, "LAK": 0.01, "PBEsol+SOC": 0.01}, "added_as_percent_of_the_clean": {"r²SCAN": -1, "PBEsol": -3, "LAK": 1, "PBEsol+SOC": 1}, "agreement": "The change is within our margin of 3% in every method.", "in_r²SCAN": {"guest's_neighbours_within_1.25_times_its_shortest_bonds_A": {"W": [2.89, 2.89, 2.89, 2.89, 2.89, 2.9, 2.92, 2.92, 3.28, 3.28, 3.28, 3.28, 3.28, 3.28]}, "widening_over_the_clean_boundary_A": 0.04, "grains'_slide_from_the_start_A": 0.0, "largest_change_in_a_distance_under_3.5_A_from_the_start_A": 0.01, "guest's_Bader_charge_e": 1.0}, "notes_on_the_results": {"doubts": ["In r²SCAN and PBEsol and LAK and PBEsol+SOC this cell or the clean one lacks the second, refined self-consistent run, so their difference is less sure."]}}, {"guests_per_nm2": 2.87, "guests'_spacing_along_their_rows_and_between_those_A": [4.5, 7.8], "doubts": ["Some of these results are doubtful; see the notes after them."], "results": {"r²SCAN": {"specific_resistance_fOhm_m2": 1.44, "conductance_per_fOhm_m2": 0.381, "perfect_crystal's_ballistic_conductance_per_fOhm_m2": 0.845, "percent_of_channels_reflected": 54.9, "program's_estimate_of_the_k_sum's_error_in_the_conductance_percent": 0.8}, "PBEsol": {"specific_resistance_fOhm_m2": 1.35, "conductance_per_fOhm_m2": 0.4125, "perfect_crystal's_ballistic_conductance_per_fOhm_m2": 0.929, "percent_of_channels_reflected": 55.6, "program's_estimate_of_the_k_sum's_error_in_the_conductance_percent": 0.9}, "LAK": {"specific_resistance_fOhm_m2": 1.69, "conductance_per_fOhm_m2": 0.328, "perfect_crystal's_ballistic_conductance_per_fOhm_m2": 0.737, "percent_of_channels_reflected": 55.5, "program's_estimate_of_the_k_sum's_error_in_the_conductance_percent": 0.7}, "PBEsol+SOC": {"specific_resistance_fOhm_m2": 1.47, "conductance_per_fOhm_m2": 0.3663, "perfect_crystal's_ballistic_conductance_per_fOhm_m2": 0.792, "percent_of_channels_reflected": 53.8, "program's_estimate_of_the_k_sum's_error_in_the_conductance_percent": 0.8}}, "clean_boundary's_specific_resistance_fOhm_m2": {"r²SCAN": 1.47, "PBEsol": 1.41, "LAK": 1.67, "PBEsol+SOC": 1.44}, "added_resistance_fOhm_m2": {"r²SCAN": -0.03, "PBEsol": -0.06, "LAK": 0.02, "PBEsol+SOC": 0.03}, "added_as_percent_of_the_clean": {"r²SCAN": -2, "PBEsol": -4, "LAK": 1, "PBEsol+SOC": 2}, "agreement": "The change is within our margin of 3% in some of the methods.", "in_r²SCAN": {"guest's_neighbours_within_1.25_times_its_shortest_bonds_A": {"W": [2.89, 2.89, 2.89, 2.89, 2.89, 2.89, 2.94, 2.94, 3.29, 3.29, 3.29, 3.29, 3.3, 3.3]}, "widening_over_the_clean_boundary_A": 0.06, "grains'_slide_from_the_start_A": 0.01, "largest_change_in_a_distance_under_3.5_A_from_the_start_A": 0.05, "guest's_Bader_charge_e": 1.0}, "notes_on_the_results": {"doubts": ["The methods differ by more than twofold on what the guest adds, so its size is unsettled.", "In r²SCAN and PBEsol and LAK and PBEsol+SOC this cell or the clean one lacks the second, refined self-consistent run, so their difference is less sure."]}}, {"guests_per_nm2": 5.75, "guests'_spacing_along_their_rows_and_between_those_A": [4.5, 3.9], "doubts": ["Some of these results are doubtful; see the notes after them."], "results": {"r²SCAN": {"specific_resistance_fOhm_m2": 1.54, "conductance_per_fOhm_m2": 0.3678, "perfect_crystal's_ballistic_conductance_per_fOhm_m2": 0.845, "percent_of_channels_reflected": 56.5, "program's_estimate_of_the_k_sum's_error_in_the_conductance_percent": 0.7}, "PBEsol": {"specific_resistance_fOhm_m2": 1.46, "conductance_per_fOhm_m2": 0.3951, "perfect_crystal's_ballistic_conductance_per_fOhm_m2": 0.93, "percent_of_channels_reflected": 57.5, "program's_estimate_of_the_k_sum's_error_in_the_conductance_percent": 0.9}, "LAK": {"specific_resistance_fOhm_m2": 1.73, "conductance_per_fOhm_m2": 0.3241, "perfect_crystal's_ballistic_conductance_per_fOhm_m2": 0.738, "percent_of_channels_reflected": 56.1, "program's_estimate_of_the_k_sum's_error_in_the_conductance_percent": 0.7}, "PBEsol+SOC": {"specific_resistance_fOhm_m2": 1.63, "conductance_per_fOhm_m2": 0.3458, "perfect_crystal's_ballistic_conductance_per_fOhm_m2": 0.792, "percent_of_channels_reflected": 56.4, "program's_estimate_of_the_k_sum's_error_in_the_conductance_percent": 0.8}}, "clean_boundary's_specific_resistance_fOhm_m2": {"r²SCAN": 1.47, "PBEsol": 1.41, "LAK": 1.67, "PBEsol+SOC": 1.44}, "added_resistance_fOhm_m2": {"r²SCAN": 0.07, "PBEsol": 0.04, "LAK": 0.05, "PBEsol+SOC": 0.19}, "added_as_percent_of_the_clean": {"r²SCAN": 4, "PBEsol": 3, "LAK": 3, "PBEsol+SOC": 13}, "agreement": "All 4 methods with a value have it raise the resistance, by 3% to 13%.", "in_r²SCAN": {"guest's_neighbours_within_1.25_times_its_shortest_bonds_A": {"W": [2.88, 2.88, 2.88, 2.88, 2.88, 2.88, 2.97, 2.97, 3.31, 3.31, 3.31, 3.31, 3.31, 3.31]}, "widening_over_the_clean_boundary_A": 0.11, "grains'_slide_from_the_start_A": 0.01, "largest_change_in_a_distance_under_3.5_A_from_the_start_A": 0.07, "guest's_Bader_charge_e": 1.0}, "notes_on_the_results": {"doubts": ["The methods differ by more than twofold on what the guest adds, so its size is unsettled.", "In r²SCAN and PBEsol and LAK and PBEsol+SOC this cell or the clean one lacks the second, refined self-consistent run, so their difference is less sure."]}}], "the_boundary": {"about": "In r²SCAN, for the clean boundary in the periodic bicrystal. A bond joins atoms within 3.83 Å. An atom is disturbed if its neighbours lie, as a root mean square, over a tenth of the shortest bond from their places in either grain.", "lattice_constants_A": [3.169, 3.169, 3.169], "energy_J_m2": 2.584, "excess_volume_A3_per_A2": 0.36, "repeat's_area_A2": 17.4, "the_boundary's_plane_is": "a mirror", "disturbed_atoms_per_nm2": 28.7, "net_bonds_missing_per_nm2": 23.0, "shortest_distances_A": {"bicrystal": {"W–W": 2.49}, "bulk": {"W–W": 2.74}}}, "structure_at_5.75_guests_per_nm2": {"guest's_place_among_the_atoms_between_counted_from_0": 10, "repeat_in_the_plane_A": [[4.4816, 0.0, 0.0], [2.2408, 3.8812, 0.0]], "lower_crystal": {"fills_the_heights_below_A": 4.3, "vectors_A": [[2.2408, -3.8812, 0.0], [4.4816, 0.0, 0.0], [2.2408, -1.2937, 0.9148]], "atoms_A": [["W", 2.23, 1.298, 7.502]]}, "atoms_between_A": [["W", 2.23, 1.298, 4.76], ["W", 4.47, 0.004, 5.672], ["W", 4.47, 2.592, 6.585], ["W", 2.229, 1.298, 7.495], ["W", 4.47, 0.004, 8.427], ["W", 4.47, 2.591, 9.342], ["W", 2.229, 1.297, 10.232], ["W", 4.47, 0.004, 11.178], ["W", 4.47, 2.591, 12.084], ["W", 2.229, 1.297, 12.874], ["Ta", 4.469, 0.003, 14.146], ["W", 2.227, 1.296, 15.417], ["W", 4.468, 2.59, 16.207], ["W", 4.468, 0.002, 17.114], ["W", 2.227, 1.296, 18.06], ["W", 4.468, 2.589, 18.949], ["W", 4.468, 0.002, 19.865], ["W", 2.227, 1.295, 20.796], ["W", 4.468, 2.589, 21.706], ["W", 4.468, 0.001, 22.619], ["W", 2.227, 1.295, 23.531]], "upper_crystal": {"fills_the_heights_above_A": 23.991, "vectors_A": [[-2.2408, 3.8812, 0.0], [-4.4816, 0.0, 0.0], [-2.2408, 1.2937, 0.9148]], "atoms_A": [["W", 2.226, 1.295, 20.789]]}}, "run_times": ["r²SCAN relaxation between two leads, in our DFT code, 2 runs (37 atoms): 25 to 81 s each on 16 vCPUs (AMD EPYC, AMD EPYC 9755).", "r²SCAN relaxation of a bicrystal and its third vector, in our DFT code (120 atoms): 16 s on one H100.", "r²SCAN relaxation of a bicrystal and its third vector, in our DFT code (120 atoms): 61 s on 32 vCPUs (AMD EPYC 9755).", "r²SCAN relaxation between two leads, in our DFT code, 2 runs (74 to 148 atoms): 12 to 19 s each on one H100.", "r²SCAN transmission in our DFT code, 2 runs (106 to 212 atoms): 214 to 396 s each on one H100.", "PBEsol transmission in our DFT code, 2 runs (106 to 212 atoms): 156 to 563 s each on one H100.", "LAK transmission in our DFT code, 2 runs (106 to 212 atoms): 216 to 543 s each on one H100.", "PBEsol+SOC transmission in our DFT code, 3 runs (53 to 212 atoms): 305 to 2,780 s each on one H100.", "r²SCAN transmission in our DFT code, 2 runs (53 atoms): 352 to 733 s each on 16 vCPUs (AMD EPYC, AMD EPYC 9755).", "PBEsol transmission in our DFT code, 2 runs (53 atoms): 243 to 1,512 s each on 16 vCPUs (AMD EPYC 9755).", "LAK transmission in our DFT code, 2 runs (53 atoms): 334 to 2,388 s each on 16 vCPUs (AMD EPYC 9755, Intel Xeon).", "PBEsol+SOC transmission in our DFT code (53 atoms): 1,162 s on 32 vCPUs (Intel Xeon).", "r²SCAN relaxation of a bicrystal and its third vector, in our DFT code, 4 runs (30 to 60 atoms): 9 to 98 s each on 16 vCPUs (AMD EPYC, Intel Xeon)."]}